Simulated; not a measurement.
{"formula": "Na2AgYBr6", "space_group": "R3", "property": "Bader charges", "method": {"name": "r²SCAN+rVV10, with Bader's analysis of the density", "program": "our DFT code", "known_error": "In our tests on over 100 crystals, our DFT code's and VASP's mean charges of an element differed by 0.01 e in the median, and by about 0.3 e at most, in perchlorates, where our DFT code's match a calculation with all the electrons."}, "notes": ["A Bader charge is not an oxidation state: in a salt it's usually smaller, and in an alloy it also counts how the atoms share the space.", "Our own script averages the atoms' charges, and gives any maximum of the density on a bond between two like atoms of a non-metal or metalloid to those atoms.", "The remaining notes are on the crystal's structure and ground state.", "r²SCAN+rVV10 puts Cu's and Ag's filled d levels too high, so such a compound's gap is typically 1 to 2 eV too narrow, and can close."], "values": {"mean_charges_e": {"Na": 0.87, "Ag": 0.56, "Y": 2.09, "Br": -0.73}, "mean_basin_volumes_Å3": {"Na": 9.5, "Ag": 20.6, "Y": 14.8, "Br": 39.2}}, "structure": {"cell": {"a": 7.212, "c": 19.451}, "sites": [["Na", "3a", 0, 0, 0], ["Na", "3a", 0, 0, 0.492], ["Ag", "3a", 0, 0, 0.1955], ["Y", "3a", 0, 0, 0.687], ["Br", "9b", 0.0326, 0.3392, 0.7642], ["Br", "9b", 0.0308, 0.6753, 0.2641]], "relaxed_in": "r²SCAN+rVV10", "starting_structure": "a calculated one from the Alexandria database"}, "ground_state": {"method": "r²SCAN+rVV10", "program": "our DFT code", "energy_above_hull_meV_per_atom": 16, "magnetic_order": "none"}, "run_times": {"this_property": ["Our DFT code, r²SCAN+rVV10 single point with Bader charges (10 atoms, 5×5×5 k-mesh): 46 s on 4 vCPUs (Intel Xeon)."]}}